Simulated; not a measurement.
{"formula": "Bi3TeBr7", "space_group": "P3m1", "property": "refractive index and optical absorption", "method": {"name": "r²SCAN+rVV10 by independent particles, moved to HSE06's gap, without excitons, local fields, phonons or spin–orbit coupling", "program": "dft", "known_error": "In our tests on 54 crystals with direct gaps over 1.2 eV, it missed the refractive index measured below the gap by 3% on average, while Abbe numbers were about a quarter too high, and absorption near the edge was often only half the measured."}, "notes": ["Local fields would lower the index and the absorption most for light polarised perpendicular to its layers. In our tests on four layered semiconductors, that index less the one within the layers was 0.2 to 0.6 too high, so a large birefringence may be half the real one, and a small one many times too small or of the wrong sign. If p, d or f levels of Bi and Te form a band edge, spin–orbit coupling mixes them, which can brighten a weak or forbidden transition, though not one that parity forbids.", "The onsets share the error of HSE06's gap. In our tests on 56 compounds of Tl, Pb or Bi, HSE06 without spin–orbit coupling missed the measured gap by 0.5 eV on average, and was usually too wide.", "The remaining notes are on the crystal's structure and ground state.", "Without spin–orbit coupling, the gap in r²SCAN+rVV10 of a compound of Pb, Bi or Po can be far wider than the real one, as it is in PbTe and Bi₂Te₃.", "With spin–orbit coupling a gap in r²SCAN+rVV10 is usually too narrow, so it needn't be nearer the real one than the gap without."], "caution": "Some of these results are doubtful; see the notes after them.", "values": {"refractive_index_at_long_wavelengths": 2.49, "electronic_permittivity": 6.19, "refractive_index_at_589_nm": 2.71, "refractive_index_at_589_nm_by_polarisation": {"across c": 2.75, "along c": 2.63}, "birefringence_at_long_wavelengths": 0.076, "birefringence_at_589_nm": 0.117, "abbe_number": 8.1, "onset_of_direct_absorption_at_1_per_μm_eV": 3.09, "onset_above_band_gap_eV": 0.36, "onset_of_direct_absorption_at_10_per_μm_eV": 3.3, "direct_absorption_at_589_nm_per_μm": 0, "efficiency_of_an_ideal_solar_cell_0.5_μm_thick_by_direct_absorption_percent": 3.2}, "structure": {"cell": {"a": 8.311, "c": 6.489}, "sites": [["Bi", "3d", 0.1639, 0.8361, 0], ["Te", "1a", 0, 0, 0.287], ["Br", "1b", "1/3", "2/3", 0.714], ["Br", "3d", 0.4982, 0.5018, 0.2456], ["Br", "3d", 0.8328, 0.1672, 0.7471]], "relaxed_in": "r²SCAN+rVV10", "starting_structure": "a calculated one, made by putting other elements into a structure from the Materials Project or the Crystallography Open Database and relaxing it with the learned potential PET-OMat"}, "ground_state": {"method": "r²SCAN+rVV10", "program": "dft", "energy_above_hull_meV_per_atom": 14, "magnetic_order": "none"}, "notes_on_the_results": {"notes": ["Every transition is moved up by 0.40 eV, which makes the least direct gap 3.05 eV, as in HSE06. The band gap in HSE06 is 2.73 eV, and without phonons nothing is absorbed between the two.", "The transition across r²SCAN+rVV10's least direct gap, at A, is weak: its Kane energy 2|p|²/m is 0.37 eV, as a mean over polarisations (0.00 across c and 1.1 along c). The first transition at that point whose mean Kane energy is 1 eV or more lies 0.21 eV higher.", "The polarisations' onsets lie close together: their spread, from where one reaches 1 per μm to where all do, is 0.06 eV.", "Up to 10 eV, the mean ε₂, smoothed by 0.1 eV, has a peak of 15 at 4.9 eV.", "Sunlight (AM1.5G) offers 3.7 mA/cm² above the band gap of 2.73 eV, of which a film 500 nm thick on a mirror, with no reflection at its front, absorbs 1.5 by direct transitions. With only the radiative loss of a perfect absorber with that gap, a film's efficiency would be 3.2%. With so indirect a gap a real film also absorbs with a phonon's help, as silicon does, and could be far more efficient.", "Spin–orbit coupling, which is left out, narrows the least direct gap by 0.92 eV, and may move the onsets by as much. The Abbe number would be lower, with the edge so near to blue light. A solar cell's efficiency could be far from this one."]}, "run_times": {"this_property": ["HSE06 single point with band energies (11 atoms, 36 k-points, bands at 4 k-points): 37 s on 16 vCPUs (AMD EPYC).", "r²SCAN+rVV10 single point with independent-particle optics (11 atoms, 60 k-points, 122 bands, k·p interpolation between the k-points): 50 s on 4 vCPUs (Intel Xeon).", "r²SCAN+rVV10 single point with independent-particle optics (11 atoms, 60 k-points, 1 k-point for the optics, 27 empty bands): 38 s on 4 vCPUs (Intel Xeon).", "Together these used 16 vCPU-minutes."]}}